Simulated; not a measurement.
{"formula": "CaSc2Te4", "space_group": "P2/m", "property": "phonon spectrum", "method": {"name": "harmonic phonons by finite displacements in r²SCAN+rVV10", "program": "The DFT code for the forces and phonopy 4.13 for the interpolation, with our own scripts for the force constants and sums", "known_error": "In our tests of r²SCAN on insulators without moments, the highest optical frequency at Γ, without any longitudinal shift, was typically 1.3% from the measured one (91 crystals) and the entropy at 298 K 1.2% (62), with nine in ten within about 6 and 4%, but one soft polar mode was 30% too low."}, "notes": ["The force constants are from frozen waves at 8 distinct wavevectors, on a superlattice that is at least 8 Å across.", "The LO–TO splitting is from Born charges and ε∞ found by perturbation theory with r²SCAN.", "The optical frequencies at Γ are without the shift of the longitudinal modes.", "On a superlattice under 10 Å across the displacements may be off by 5% or more, since it has few of the long waves on which they rest.", "The sums over the modes are given whether or not the crystal survives to each temperature, and leave out anharmonicity and thermal expansion.", "An instability between the calculated wavevectors could be missed, as could a weak one to a uniform strain.", "The Debye temperature is that of a Debye spectrum with the same mean frequency, and can lie far from the usual one, which rests on the sound waves.", "The dispersion's lines are in the reciprocal axes of the conventional cell, and run from Γ up to the wave that doubles the primitive cell. A point with * is interpolated, which is least sure for the lowest branches, and can make a real mode imaginary. At ζ = 0 the longitudinal modes have their shift for that direction. On a superlattice under 10 Å across, a low mode with * can be off by half or more, as one was in our test of HfVGe.", "Wavevectors q are in the reciprocal axes of the conventional cell.", "The values leave out spin–orbit coupling.", "The remaining notes are on the crystal's structure and ground state.", "The ground state's two gaps alone don't show whether spin–orbit coupling has inverted the bands.", "With spin–orbit coupling a gap in r²SCAN+rVV10 is usually too narrow, unless the bands are inverted, so it needn't be nearer the real one than the gap without."], "caution": "The crystal's structure or ground state is in some doubt; see the notes after the results.", "values": {"has_imaginary_modes": false, "highest_frequency_cm-1": 265, "optical_frequencies_at_gamma_cm-1": [60, 63, 80, 86, 86, 108, 113, 116, 144, 147, 159, 164, 172, 174, 176, 190, 250, 257], "highest_longitudinal_frequency_at_gamma_cm-1": 265, "frequencies_at_zone_boundary_cm-1": {"q = (0, 0, 1/2)": [32, 35, 51, 79, 80, 83, 87, 89, 96, 100, 114, 118, 162, 163, 167, 169, 177, 179, 228, 237, 264], "q = (1/2, 0, 1/2)": [34, 42, 46, 48, 66, 70, 87, 98, 108, 110, 127, 135, 145, 166, 174, 176, 187, 210, 217, 228, 230], "q = (1/2, 0, 0)": [35, 46, 66, 69, 72, 81, 89, 94, 100, 101, 107, 112, 162, 166, 166, 177, 181, 212, 217, 245, 249], "q = (1/2, 1/2, 1/2)": [57, 62, 63, 67, 84, 85, 86, 92, 110, 113, 115, 143, 146, 158, 167, 173, 175, 185, 188, 253, 253], "q = (0, 1/2, 1/2)": [58, 75, 76, 81, 90, 97, 98, 100, 101, 104, 104, 113, 170, 172, 174, 177, 178, 208, 213, 215, 223], "q = (0, 1/2, 0)": [58, 62, 75, 81, 81, 82, 92, 94, 110, 111, 124, 135, 148, 173, 176, 186, 187, 203, 203, 219, 225], "q = (1/2, 1/2, 0)": [61, 70, 74, 84, 86, 92, 95, 99, 103, 104, 113, 115, 155, 168, 169, 174, 174, 190, 191, 236, 245]}, "dispersion_cm-1": {"(ζ, 0, 0)": {"ζ = 0": [0, 0, 0, 60, 63, 81, 86, 87, 108, 113, 116, 144, 147, 163, 164, 172, 174, 189, 242, 250, 257], "ζ = 1/8*": [15, 16, 23, 62, 63, 79, 86, 91, 105, 112, 115, 140, 149, 164, 167, 173, 173, 189, 243, 250, 254], "ζ = 1/4*": [27, 30, 44, 64, 65, 78, 86, 97, 98, 108, 113, 130, 154, 164, 172, 173, 176, 192, 242, 245, 250], "ζ = 3/8*": [33, 41, 60, 66, 70, 84, 85, 90, 101, 103, 111, 118, 159, 165, 169, 176, 180, 201, 230, 244, 249], "ζ = 1/2": [35, 46, 66, 69, 72, 81, 89, 94, 100, 101, 107, 112, 162, 166, 166, 177, 181, 212, 217, 245, 249]}, "(0, ζ, 0)": {"ζ = 0": [0, 0, 0, 60, 64, 80, 86, 87, 108, 113, 116, 144, 147, 159, 167, 172, 176, 190, 241, 250, 257], "ζ = 1/8*": [21, 26, 42, 64, 74, 78, 87, 88, 107, 107, 114, 139, 158, 160, 173, 174, 174, 189, 240, 243, 250], "ζ = 1/4*": [38, 48, 72, 72, 80, 86, 91, 96, 100, 101, 109, 134, 162, 169, 172, 177, 188, 190, 225, 232, 238], "ζ = 3/8*": [51, 65, 67, 80, 86, 88, 93, 93, 100, 108, 119, 133, 156, 168, 180, 183, 186, 207, 209, 212, 233], "ζ = 1/2": [58, 62, 75, 81, 81, 82, 92, 94, 110, 111, 124, 135, 148, 173, 176, 186, 187, 203, 203, 219, 225]}, "(0, 0, ζ)": {"ζ = 0": [0, 0, 0, 60, 63, 81, 86, 87, 108, 113, 116, 144, 147, 160, 164, 174, 174, 180, 227, 250, 264], "ζ = 1/8*": [13, 14, 19, 62, 64, 82, 86, 87, 105, 112, 116, 141, 149, 161, 164, 173, 175, 179, 227, 248, 264], "ζ = 1/4*": [24, 25, 36, 66, 68, 84, 86, 89, 98, 108, 115, 133, 153, 164, 164, 172, 176, 179, 227, 244, 264], "ζ = 3/8*": [31, 32, 47, 71, 78, 86, 87, 89, 93, 103, 115, 124, 159, 164, 168, 169, 177, 179, 228, 239, 264], "ζ = 1/2": [32, 35, 51, 79, 80, 83, 87, 89, 96, 100, 114, 118, 162, 163, 167, 169, 177, 179, 228, 237, 264]}}, "density_of_states": {"bin_width_cm-1": 20, "percent_of_modes": [0, 2, 7, 13, 18, 13, 4, 3, 16, 10, 3, 7, 4, 0]}, "mean_frequency_cm-1": 132, "mean_frequency_by_element_cm-1": {"Ca": 163, "Sc": 181, "Te": 99}, "debye_temperature_of_the_mean_frequency_K": 253, "widest_gap_cm-1": 0, "zero_point_energy_meV_per_atom": 24.5, "vibrational_free_energy_meV_per_atom": {"50 K": 24, "100 K": 18, "200 K": -6, "298 K": -42, "600 K": -196, "1000 K": -459}, "vibrational_entropy_J_per_K_mol_atoms": {"50 K": 5.7, "100 K": 15.7, "200 K": 30.2, "298 K": 39.6, "600 K": 56.7, "1000 K": 69.3}, "isochoric_heat_capacity_J_per_K_mol_atoms": {"50 K": 10.2, "100 K": 18.3, "200 K": 22.9, "298 K": 24.0, "600 K": 24.7, "1000 K": 24.9}, "isochoric_specific_heat_at_298_K_J_per_g_K": 0.262, "mean_on_site_force_constant_N_per_m": {"Ca": 68, "Sc": 95, "Te": 87}, "rms_displacement_along_one_axis_at_298_K_Å": {"Ca": 0.108, "Sc": 0.104, "Te": 0.101}, "rms_displacement_along_one_axis_at_0_K_Å": {"Ca": 0.054, "Sc": 0.05, "Te": 0.04}, "rms_displacement_by_axis_at_298_K_Å": {"Ca": {"a": 0.118, "b": 0.105, "c": 0.103}, "Sc": {"a": 0.101, "b": 0.099, "c": 0.109}, "Te": {"a": 0.099, "b": 0.098, "c": 0.104}}}, "structure": {"cell": {"a": 7.175, "b": 4.211, "c": 7.577, "beta": 107.71}, "sites": [["Ca", "1a", 0, 0, 0], ["Sc", "1f", 0, 0.5, 0.5], ["Sc", "1g", 0.5, 0, 0.5], ["Te", "2m", 0.2457, 0, 0.7289], ["Te", "2n", 0.2647, 0.5, 0.2661]], "relaxed_in": "r²SCAN+rVV10", "starting_structure": "a calculated one, made by putting other elements into a structure from the Materials Project or the Crystallography Open Database and relaxing it with the learned potential PET-OMat"}, "ground_state": {"method": "r²SCAN+rVV10", "program": "dft", "energy_above_hull_meV_per_atom": 19, "magnetic_order": "none"}, "notes_on_the_results": {"notes": ["The zone's boundary is listed only where a wave doubles the cell. The softest mode there has 86% of its kinetic energy on Te and 14% on Sc, and moves the atoms mostly along a. Sc moves furthest.", "The spectrum has no gap wider than 6 cm⁻¹.", "The remaining notes are on the crystal's structure and ground state.", "In r²SCAN+rVV10, a gap as narrow as this crystal's is often half the real one, or less."]}, "run_times": {"this_property": ["r²SCAN+rVV10 single point (7 atoms, 256 k-points): 29 s on 4 vCPUs (AMD EPYC).", "r²SCAN+rVV10 single point, 71 runs: from 10 s (7 atoms, 256 k-points) to 42 s (14 atoms, 128 k-points) on 16 vCPUs (AMD EPYC), summing to 31 min.", "r²SCAN DFPT permittivity and Born charges with their ground state (7 atoms, 180 k-points, further k-points of its own for the field's response): 6.1 min on 4 vCPUs (Intel Xeon 6975P-C).", "phonopy, phonon spectrum and thermal properties from given force constants (7 atoms): 2 s on 4 vCPUs (AMD EPYC).", "phonopy, phonon density of states from given force constants (7 atoms): 2 s on 4 vCPUs (AMD EPYC).", "phonopy, phonon dispersion from given force constants (7 atoms): 2 s on 4 vCPUs (AMD EPYC).", "Together these used 8.7 vCPU-hours."]}}